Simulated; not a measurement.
{"formula": "HfTi3Cu2", "space_group": "P4mm", "property": "orbital make-up of the electronic states", "method": {"name": "r²SCAN, with Löwdin's projections of the states", "program": "our DFT code", "known_error": "In our tests on 61 crystals, our DFT code and VASP agreed within 0.05 eV on a centre and 1 point on a share nine times in ten, but another choice of orbitals often changes a share by 10 to 60% of itself, and typically moves a centre by 0.1 eV, or by 0.3 for an early metal's d and 0.7 for a metal's p."}, "notes": ["Our DFT code projects the states on free atoms' orbitals, made orthogonal by Löwdin's method, and our own script averages over energy, so counts and shares are approximate.", "A shell's centre is the mean energy of the middle 80% of its filled states, over all its element's atoms, and its marks are the means around their 10% and 90% points. Its count includes its share of the bonds, so a formally empty shell has one too.", "Energies are from the Fermi level, and states are counted down to −12 eV, or −17 for Hf 5d and Ti 3d. A shell may have gaps between its marks, so its centre is a mean and needn't be a level. Weight in a distant band can pull a mark far out, and the centre too.", "Densities of states are of both spins, and are converged to about 5%, except beside narrow peaks and in dips. Those at the Fermi level are averaged over about 0.1 eV, so beside a steep edge they take in its tail.", "The rest of the states lies in shells that aren't named, such as most elements' outer s, or in no orbital, as between the atoms. Most metals' empty p shells aren't projected on, so their neighbours' counts and shares take in part of that weight.", "These states are calculated without spin–orbit coupling, which would split Hf 5d."], "values": {"filled_shells": {"Hf 5d": {"electrons_per_atom": 3.3, "centre_eV": -1.84, "lower_mark_eV": -4.3, "upper_mark_eV": -0.6}, "Ti 3d": {"electrons_per_atom": 2.9, "centre_eV": -1.46, "lower_mark_eV": -3.8, "upper_mark_eV": -0.5}, "Cu 3d": {"electrons_per_atom": 9.7, "centre_eV": -3.56, "lower_mark_eV": -4.1, "upper_mark_eV": -2.6}}, "states_at_the_fermi_level_per_eV_per_atom": 0.47, "mean_states_per_eV_per_atom_in_ranges_from_the_fermi_level": {"−1.5 to 0 eV": 1.06, "−0.3 to 0 eV": 0.42, "0 to 0.3 eV": 0.58, "0 to 1.5 eV": 1.18}, "shares_at_the_fermi_level_percent": {"Ti 3d": 46, "Hf 5d": 12, "Cu 3d": 4, "the rest": 38}, "states_at_the_fermi_level_per_eV_per_atom_of_its_element": {"Hf 5d": 0.34, "Ti 3d": 0.44, "Cu 3d": 0.058}}, "structure": {"cell": {"a": 3.002, "c": 10.66}, "sites": [["Hf", "1a", 0, 0, 0], ["Ti", "1a", 0, 0, 0.3281], ["Ti", "1b", 0.5, 0.5, 0.4986], ["Ti", "1b", 0.5, 0.5, 0.8091], ["Cu", "1a", 0, 0, 0.6528], ["Cu", "1b", 0.5, 0.5, 0.1798]], "relaxed_in": "r²SCAN", "starting_structure": "a calculated one from the Open Quantum Materials Database"}, "ground_state": {"method": "r²SCAN", "program": "our DFT code", "energy_above_hull_meV_per_atom": 14, "magnetic_order": "none"}, "notes_on_the_results": {"notes": ["Within 1.5 eV of the Fermi level the density of states, per eV and atom and averaged over about 0.1 eV, is highest (1.69) at +1.20 eV. Within 1.5 eV of the Fermi level it is lowest (0.39) at −0.25 eV."]}, "run_times": {"this_property": ["Our DFT code, r²SCAN single point with density of states (6 atoms, 576 k-points, 3,388-point k-mesh for the density of states): 71 s on 4 vCPUs (AMD EPYC)."]}}